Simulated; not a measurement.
{"formula": "Ba2InSbSe5", "space_group": "Cmc2_1", "property": "point defect", "of": {"defect": "Sb on In's site"}, "method": {"name": "r²SCAN+rVV10 supercell at one k-point, searched from several starting structures in PBEsol, corrected for its size, and set against HSE06's band edges", "program": "VASP 6.6.1, with our DFT code for the band edges and the permittivity, and pydefect 0.10.1 for the correction"}, "notes": ["The remaining notes are on the crystal's structure and ground state.", "Without spin–orbit coupling, a narrow gap in r²SCAN+rVV10 of a compound of Sb, Te, Hg or Tl can be too wide as well as too narrow."], "caution": "Some of these results are doubtful; see the notes after them.", "structure": {"cell": {"a": 4.304, "b": 19.022, "c": 13.157}, "sites": [["Ba", "4a", 0, 0.1134, 0], ["Ba", "4a", 0, 0.1297, 0.3788], ["In", "4a", 0, 0.4393, 0.2418], ["Sb", "4a", 0, 0.218, 0.6658], ["Se", "4a", 0, 0.0439, 0.6306], ["Se", "4a", 0, 0.2836, 0.0252], ["Se", "4a", 0, 0.3104, 0.3213], ["Se", "4a", 0, 0.3545, 0.687], ["Se", "4a", 0, 0.4963, 0.9121]], "relaxed_in": "r²SCAN+rVV10", "starting_structure": "a measured one from the Crystallography Open Database"}, "values": {"host_band_gap_eV": 1.48, "stable_charges": [2, 1, 0], "further_charges_may_be_stable": true, "transition_levels": [{"charges": "+2/+1", "above_valence_band_eV": 0.35, "below_conduction_band_eV": 1.12}, {"charges": "+1/0", "above_valence_band_eV": 0.45, "below_conduction_band_eV": 1.02}], "formation_energy_with_fermi_level_at_valence_band_top_eV": {"+2": -0.41, "+1": -0.06, "0": 0.39}, "formation_energy_with_fermi_level_in_mid_gap_eV": 0.39, "growth_for_these_energies": {"favours_the_defect": "most", "chemical_potentials_from_elements_at_0_K_eV": {"Sb": 0.0, "In": -1.23}, "in_equilibrium_with": ["solid BaSe from the Materials Project", "solid BaSb₂Se₄ from the Materials Project"]}, "opposite_growth": {"chemical_potentials_from_elements_at_0_K_eV": {"Sb": 0.0, "In": -1.04}, "in_equilibrium_with": ["solid Ba₂In₂Se₅ from the Materials Project"], "adds_to_formation_energy_eV": 0.19}, "unpaired_electrons": {"+2": 0, "+1": 1, "0": 0}, "capture_of_a_carrier": {"charge_before": 1, "captures": "electron", "zero_phonon_line_eV": 1.02, "relaxation_energy_eV": 0.38, "mean_phonon_energy_meV": 21, "huang_rhys_factor": 18.1, "classical_barrier_to_nonradiative_capture_eV": 0.28, "emission_peak_if_radiative_eV": 0.65, "emission_width_at_300_K_eV": 0.34}}, "ground_state": {"method": "r²SCAN+rVV10", "program": "our DFT code", "energy_above_hull_meV_per_atom": 0, "magnetic_order": "none"}, "notes_on_the_results": {"notes": ["By its imaginary polar vibration the perfect crystal would distort at 0 K, and these numbers are for the undistorted form.", "Charges from +2 to 0 were calculated, in a supercell of 54 atoms whose images lie 11.5 Å apart. There, at one mean-value k-point, away from Γ, VASP relaxed eleven defect structures with PBEsol, and then, with r²SCAN+rVV10, the best at each charge that the defect held. A relaxation stops, often at its first step in the second functional, once it is predicted to gain under 4 meV more in the first or 8 meV in the second, and that gain is counted. One that runs out of steps may have up to 50 meV left. The size correction (after Kumagai and Oba) uses a static permittivity taken as 15 to over 200 by axis. In our DFT code's perturbation theory with r²SCAN a polar vibration is imaginary, at 38i cm⁻¹, so the crystal has no static permittivity of its own, and that vibration is taken as real and very soft.", "Aligned by the mean electrostatic potential, HSE06's valence-band top lies 0.19 eV below r²SCAN+rVV10's, and its conduction-band bottom 0.18 eV above r²SCAN+rVV10's, whose gap is 1.10 eV with the supercell's settings. These values leave out spin–orbit coupling, which narrows the ground state's gap by 0.03 eV. Unless it is said below, a deep level stays put while those edges move, so its depth changes by that edge's shift.", "At a charge of +2, it has 4 Se at 2.51 to 2.62 Å, where In had 4 Se at 2.55 to 2.66 Å. At a charge of +1, with one unpaired electron and 59% of the atoms' spin on two Se and one Sb, it has 4 Se at 2.56 to 2.72 Å, where In had 4 Se at 2.55 to 2.66 Å. At a charge of 0, it has 4 Se at 2.63 to 2.80 Å, where In had 4 Se at 2.55 to 2.66 Å, and lies 0.3 Å off the site.", "At a charge of +1 the defect can capture an electron from the conduction-band bottom, which frees 1.02 eV. The atoms then move, by 5.0 amu^½ Å in mass-weighted distance, and give 0.38 eV to phonons, so the emission peaks at 0.65 eV. Of that relaxation, 0.19 eV is the correction for the cell's size, mostly for the ions' polarisation beyond it. The motion and its forces are only those within the cell. By the forces that set off that motion, the phonons' mean energy is 21 meV, and so the Huang–Rhys factor is 18. That makes the band 0.21 eV wide at half its height in the cold, and 0.34 eV at 300 K. The two states' parabolas cross 0.28 eV up, which is the classical barrier to capture without light. Any error in HSE06's gap passes into these energies. Stiff modes rule the phonons' mean energy, so the Huang–Rhys factor is a lower bound. In our tests in GaN, this method's emission peaks were 0.15 to 0.9 eV too low.", "No run was made at a negative charge, since the search stops where PBEsol shows no level of the defect's own for more electrons, so such a state isn't ruled out.", "With the Fermi level less than 0.21 eV above the valence-band top its energy is below zero, so it would form until it had pushed the Fermi level back.", "The charge +1 is stable by only 0.05 eV, which is within this method's error, so it may not be stable at all. Only the nearest neighbours are listed, so longer bonds may be left out."], "on_the_method": {"known_error": "This sort of defect wasn't checked systematically, but donors' levels deeper than 0.1 eV were 0.4 eV from measured ones on average, and anion vacancies' 0.6 eV; formation energies were 0.5 eV off for Schottky and Frenkel pairs, nearly all in halides, and a like calculation of neutral oxygen vacancies was 0.8 eV off."}}, "run_times": {"this_property": ["Our DFT code, r²SCAN single point, 2 runs (18 atoms): 50 s (20 k-points) and 2.4 min (80 k-points) on 4 vCPUs (Intel Xeon).", "Our DFT code, r²SCAN single point with band energies, 2 runs (18 atoms, 20 k-points): 12 s (bands at 21 k-points) and 18 s (bands at 49 k-points) on 16 vCPUs (AMD EPYC).", "Our DFT code, r²SCAN single point with band energies (18 atoms, 20 k-points, bands at 17 k-points): 2.0 min on 4 vCPUs (Intel Xeon).", "Our DFT code, HSE06 single point with band energies (18 atoms, 40 k-points, bands at 2 k-points): 6.8 min on 32 vCPUs (AMD EPYC).", "Our DFT code, r²SCAN single point with band energies (18 atoms, 60 k-points, bands at 4 k-points): 43 s on 4 vCPUs (AMD EPYC).", "Our DFT code, r²SCAN DFPT Γ-point phonons, permittivity and Born charges with their ground state (18 atoms, 40 k-points, further k-points of its own for the field's response): 3.2 min on 16 vCPUs (AMD EPYC).", "Our DFT code, r²SCAN DFPT Γ-point phonons with their ground state (18 atoms, 120 k-points): 3.2 min on 16 vCPUs (AMD EPYC).", "pydefect, finite-size charge corrections, 9 runs: 3 to 5 s each on 4 vCPUs (Intel Xeon), summing to 30 s.", "Its runs, timed or not, include those on the perfect crystal, and any on an element, but not those behind its hull of competing phases."]}}